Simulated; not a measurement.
{"formula": "Bi3BS6", "space_group": "Cmc2_1", "property": "refractive index and optical absorption", "method": {"name": "r²SCAN with spin–orbit coupling, by independent particles, with the shift that would give HSE06's gap without the coupling, and without excitons, local fields or phonons", "program": "dft", "known_error": "In our tests it missed 15 measured gaps of compounds of Tl, Pb or Bi by 0.4 eV on average, mostly too low, and eight refractive indices were 4% too high."}, "notes": ["Each transition is smeared by 0.1 eV, which limits how well an onset is placed.", "Local fields, which are strong in a molecule or a molecular ion, would lower the index most along its bonds, and can halve the birefringence.", "The remaining notes are on the crystal's structure and ground state.", "Without spin–orbit coupling, the gap in r²SCAN of a compound of Pb, Bi or Po can be far wider than the real one, as it is in PbTe and Bi₂Te₃.", "With spin–orbit coupling a gap in r²SCAN is usually too narrow, so it needn't be nearer the real one than the gap without."], "caution": "Some of these results are doubtful; see the notes after them.", "structure": {"cell": {"a": 10.808, "b": 13.447, "c": 6.423}, "sites": [["Bi", "4a", 0, 0.1059, 0], ["Bi", "8b", 0.1842, 0.3932, 0.0679], ["B", "4a", 0, 0.3053, 0.6242], ["S", "4a", 0, 0.2889, 0.3272], ["S", "4a", 0, 0.44, 0.734], ["S", "8b", 0.1474, 0.2451, 0.7522], ["S", "8b", 0.16, 0.0232, 0.2939]], "relaxed_in": "r²SCAN", "starting_structure": "a calculated one from the Alexandria database"}, "values": {"refractive_index_at_long_wavelengths": 3.57, "electronic_permittivity": 12.7, "refractive_index_at_589_nm": 4.71, "refractive_index_at_589_nm_by_polarisation": {"along a": 4.85, "along b": 4.45, "along c": 4.82}, "birefringence_at_long_wavelengths": 0.184, "birefringence_at_589_nm": 0.398, "abbe_number": null, "onset_of_direct_absorption_at_1_per_μm_eV": 1.56, "onset_above_band_gap_eV": 0.03, "onset_of_direct_absorption_at_10_per_μm_eV": 1.82, "direct_absorption_at_589_nm_per_μm": 25, "efficiency_of_an_ideal_solar_cell_0.5_μm_thick_by_direct_absorption_percent": 30.2}, "ground_state": {"method": "r²SCAN", "program": "dft", "energy_above_hull_meV_per_atom": 73, "magnetic_order": "none"}, "notes_on_the_results": {"notes": ["Every transition is moved up by 0.36 eV, which without the coupling would make the least direct gap 1.99 eV, as in HSE06. The coupling narrows r²SCAN's least direct gap by 0.43 eV, to 1.19 eV, which the shift makes 1.56 eV. It narrows r²SCAN's band gap by 0.43 eV, and the same change turns the 1.96 eV in HSE06 into 1.53 eV.", "The absorption at 589 nm is rough: near that height above the edge, a sum on this k-mesh without the coupling is up to 20% off the converged absorption. The absorption that is given below without the coupling is the converged one.", "The polarisations' onsets lie close together: their spread, from where one reaches 1 per μm to where all do, is 0.01 eV.", "Up to 9 eV, the mean ε₂, smoothed by 0.1 eV, has a peak of 16 at 2.6 eV.", "Light of 589 nm lies above the direct gap, so the index there is the real part of a complex one, which we haven't tested and which can change fast with the wavelength. The mean index doesn't rise from 656 nm to 486, where it is 4.67 and 4.14, so it has no Abbe number.", "Sunlight (AM1.5G) offers 28.0 mA/cm² above the band gap of 1.53 eV, of which a film 500 nm thick on a mirror, with no reflection at its front, absorbs 26.7. With only the radiative loss of a perfect absorber with that gap, a film's efficiency would be 30.2%.", "Without the coupling, by the same functional and shift, absorption would reach 1 per μm at 2.26 eV, which is 0.30 eV above its band gap of 1.96 eV; at 589 nm the absorption would be 0.02 per μm and the index 4.05; a film's efficiency would be 15.2%."]}, "run_times": {"this_property": ["r²SCAN single point (20 atoms, 24 k-points): 13 s on 4 vCPUs (AMD EPYC).", "HSE06 single point with band energies (20 atoms, 36 k-points, bands at 8 k-points): 36 s on 32 vCPUs (AMD EPYC).", "r²SCAN+SOC single point with band energies (20 atoms, 24 k-points, with a search for the band edges over many further k-points): 29 s on 16 vCPUs (AMD EPYC).", "r²SCAN+SOC single point with independent-particle optics (20 atoms, 54 k-points, 1,458-point k-mesh for the optics, 342 bands): 20 min on 16 vCPUs (AMD EPYC).", "r²SCAN single point with independent-particle optics (20 atoms, 54 k-points, 1,458-point k-mesh for the optics, 171 bands): 3.3 min on 16 vCPUs (AMD EPYC).", "r²SCAN single point with independent-particle optics (20 atoms, 48 k-points, 12-point k-mesh for the optics, 171 bands, k·p interpolation between the k-points): 81 s on 4 vCPUs (AMD EPYC).", "Together these used 6.6 vCPU-hours."]}}